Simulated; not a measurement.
{"material": "amorphous Zr₀.₈Sr₀.₂O₁.₁N₀.₄₇ on GaN", "family": "amorphous insulators on GaN and silicon carbide", "design": {"channel": "GaN", "host": "Zr", "guest": "Sr", "share": 0.2, "nitrogen": 0.3}, "what": "one periodic stack of amorphous Zr₀.₈Sr₀.₂O₁.₁N₀.₄₇ and GaN(0001), with two interfaces", "formula": "Ga120Sr8Zr34H18N142O52", "method": "Quenched from the melt with the learned potential PET-MAD, and partly relaxed in r²SCAN with the channel's inner planes held. The barriers use this stack's line-up, HSE06 edges for the channel, and dielectric-dependent PBE0 edges for the vibrating glass. The channel is two mirrored halves, whose backs are capped with hydrogen and face each other across a gap.", "check_against_measurements": {"summary": "Barriers for holes were compared with 18 photoemission values from three groups, mostly of simple oxides on GaN. A change of insulator within one group's values was 0.63 eV off, against 1.03 eV for predicting no change, but among the metal oxides alone it was hardly better than predicting no change. Barriers for electrons failed the same check (1.6 eV off, no better than no change), and oxynitrides, the interface's own dipole and the other properties are unchecked.", "properties": {"barrier for holes": {"bar": "missed, with an error in a change of 0.63 eV, where 0.5 was allowed and predicting no change gives 1.03", "least_change_taken_as_resolved": "0.65 eV"}}, "failed": {"barrier for electrons": "an error in a change of 1.63 eV, against a bar of 0.50 and 1.60 for predicting no change"}}, "known_limit": "Against 12 measured cases on GaN and SiC, ten of this method's conduction edges were within about 0.8 eV, as often high as low. MgO's was about 3 eV too low, and that of an oxide of Al and Ti 1.5 eV too high. So a change in the barrier for electrons between insulators was no better than predicting none.", "caveats": ["By our own rule, a cell is partly crystallised if its cations' strongest Bragg peak is over half a perfect crystal's. Glassy ones have 0.15 to 0.4 of it, and some lie between.", "The hybrid's gaps of these glasses can miss those of real films by about 2 eV either way. Silica's is 9.9 eV against a measured 8.9 (Afanas'ev and Stesmans, 2000), and MgO's barriers on GaN are 2.3 eV for holes and 0.1 for electrons, against a measured 1.2 and 2.8 (Supardan and colleagues, 2019)."], "against_photoemission": "This very pair wasn't compared. In the check's ZrO₂ on GaN, the insulator's conduction edge over the channel's valence edge is 0.32 eV below one group's measured value, and the barrier for holes is 0.75 eV above one group's measured value. Nitrogen moves the valence edge, and this design may miss by another amount.", "quench_ps": 13.8, "partly_crystallised": false, "strongest_bragg_peak_of_the_cations": 0.225, "barriers_ev": {"electrons": 1.299, "holes": -0.449}, "r2scan_gap_at_one_k_point_ev": 1.265, "largest_force_left_ev_angstrom": 0.119, "structure_from_learned_potential": {"lattice_angstrom": [[9.567, 5.524, 0.0], [-9.567, 5.524, 0.0], [0.0, 0.0, 47.709]], "sites_fractional": [["Ga", 0.9991, 0.5012, 0.5863], ["Ga", 0.1675, 0.8353, 0.5847], ["Ga", 0.9978, 0.9974, 0.5871], ["Ga", 0.1656, 0.3296, 0.5863], ["Ga", 0.3305, 0.6611, 0.5927], ["Ga", 0.3346, 0.1686, 0.5877], ["Ga", 0.5036, 0.4981, 0.5893], ["Ga", 0.6647, 0.8332, 0.5916], ["Ga", 0.4937, 0.9935, 0.585], ["Ga", 0.6674, 0.3314, 0.5869], ["Ga", 0.8365, 0.6687, 0.5891], ["Ga", 0.8337, 0.1671, 0.5886], ["N", 0.1705, 0.6665, 0.5749], ["N", 0.3326, 0.003, 0.5731], ["N", 0.166, 0.1638, 0.5742], ["N", 0.3352, 0.4986, 0.576], ["N", 0.4956, 0.8243, 0.5756], ["N", 0.5009, 0.3338, 0.5744], ["N", 0.6685, 0.6682, 0.5764], ["N", 0.8299, 0.9981, 0.5753], ["N", 0.6651, 0.1632, 0.5743], ["N", 0.8328, 0.5014, 0.5746], ["N", 0.9987, 0.8324, 0.5735], ["N", 0.9987, 0.3333, 0.5745], ["Ga", 0.1686, 0.6665, 0.5337], ["Ga", 0.3335, 0.0011, 0.5326], ["Ga", 0.1666, 0.166, 0.5334], ["Ga", 0.3344, 0.5009, 0.5344], ["Ga", 0.4994, 0.8305, 0.5344], ["Ga", 0.4999, 0.3338, 0.5336], ["Ga", 0.6671, 0.6674, 0.5347], ["Ga", 0.832, 0.9992, 0.5342], ["Ga", 0.667, 0.1665, 0.5334], ["Ga", 0.8332, 0.5008, 0.5335], ["Ga", 0.9991, 0.833, 0.533], ["Ga", 0.9993, 0.3328, 0.5334], ["N", 0.0, 0.5, 0.5202], ["N", 0.1667, 0.8333, 0.5202], ["N", 0.0, 0.0, 0.5202], ["N", 0.1667, 0.3333, 0.5202], ["N", 0.3333, 0.6667, 0.5202], ["N", 0.3333, 0.1667, 0.5202], ["N", 0.5, 0.5, 0.5202], ["N", 0.6667, 0.8333, 0.5202], ["N", 0.5, 0.0, 0.5202], ["N", 0.6667, 0.3333, 0.5202], ["N", 0.8333, 0.6667, 0.5202], ["N", 0.8333, 0.1667, 0.5202], ["Ga", 0.0, 0.5, 0.4792], ["Ga", 0.1667, 0.8333, 0.4792], ["Ga", 0.0, 0.0, 0.4792], ["Ga", 0.1667, 0.3333, 0.4792], ["Ga", 0.3333, 0.6667, 0.4792], ["Ga", 0.3333, 0.1667, 0.4792], ["Ga", 0.5, 0.5, 0.4792], ["Ga", 0.6667, 0.8333, 0.4792], ["Ga", 0.5, 0.0, 0.4792], ["Ga", 0.6667, 0.3333, 0.4792], ["Ga", 0.8333, 0.6667, 0.4792], ["Ga", 0.8333, 0.1667, 0.4792], ["N", 0.1667, 0.6667, 0.4658], ["N", 0.3333, 1.0, 0.4658], ["N", 0.1667, 0.1667, 0.4658], ["N", 0.3333, 0.5, 0.4658], ["N", 0.5, 0.8333, 0.4658], ["N", 0.5, 0.3333, 0.4658], ["N", 0.6667, 0.6667, 0.4658], ["N", 0.8333, 1.0, 0.4658], ["N", 0.6667, 0.1667, 0.4658], ["N", 0.8333, 0.5, 0.4658], ["N", 0.0, 0.8333, 0.4658], ["N", 1.0, 0.3333, 0.4658], ["Ga", 0.1667, 0.6667, 0.4248], ["Ga", 0.3333, 1.0, 0.4248], ["Ga", 0.1667, 0.1667, 0.4248], ["Ga", 0.3333, 0.5, 0.4248], ["Ga", 0.5, 0.8333, 0.4248], ["Ga", 0.5, 0.3333, 0.4248], ["Ga", 0.6667, 0.6667, 0.4248], ["Ga", 0.8333, 1.0, 0.4248], ["Ga", 0.6667, 0.1667, 0.4248], ["Ga", 0.8333, 0.5, 0.4248], ["Ga", 0.0, 0.8333, 0.4248], ["Ga", 1.0, 0.3333, 0.4248], ["N", 0.0, 0.5, 0.4114], ["N", 0.1667, 0.8333, 0.4114], ["N", 0.0, 0.0, 0.4114], ["N", 0.1667, 0.3333, 0.4114], ["N", 0.3333, 0.6667, 0.4114], ["N", 0.3333, 0.1667, 0.4114], ["N", 0.5, 0.5, 0.4114], ["N", 0.6667, 0.8333, 0.4114], ["N", 0.5, 0.0, 0.4114], ["N", 0.6667, 0.3333, 0.4114], ["N", 0.8333, 0.6667, 0.4114], ["N", 0.8333, 0.1667, 0.4114], ["Ga", 0.0, 0.5, 0.3703], ["Ga", 0.1667, 0.8333, 0.3703], ["Ga", 0.0, 0.0, 0.3703], ["Ga", 0.1667, 0.3333, 0.3703], ["Ga", 0.3333, 0.6667, 0.3703], ["Ga", 0.3333, 0.1667, 0.3703], ["Ga", 0.5, 0.5, 0.3703], ["Ga", 0.6667, 0.8333, 0.3703], ["Ga", 0.5, 0.0, 0.3703], ["Ga", 0.6667, 0.3333, 0.3703], ["Ga", 0.8333, 0.6667, 0.3703], ["Ga", 0.8333, 0.1667, 0.3703], ["N", 0.1667, 0.6667, 0.3569], ["N", 0.3333, 1.0, 0.3569], ["N", 0.1667, 0.1667, 0.3569], ["N", 0.3333, 0.5, 0.3569], ["N", 0.5, 0.8333, 0.3569], ["N", 0.5, 0.3333, 0.3569], ["N", 0.6667, 0.6667, 0.3569], ["N", 0.8333, 1.0, 0.3569], ["N", 0.6667, 0.1667, 0.3569], ["N", 0.8333, 0.5, 0.3569], ["N", 0.0, 0.8333, 0.3569], ["N", 1.0, 0.3333, 0.3569], ["H", 0.3333, 1.0, 0.3356], ["H", 0.1667, 0.1667, 0.3356], ["H", 0.3333, 0.5, 0.3356], ["H", 0.5, 0.8333, 0.3356], ["H", 0.6667, 0.6667, 0.3356], ["H", 0.6667, 0.1667, 0.3356], ["H", 0.8333, 0.5, 0.3356], ["H", 0.0, 0.8333, 0.3356], ["H", 1.0, 0.3333, 0.3356], ["Ga", 0.9997, 0.5032, 0.9994], ["Ga", 0.1709, 0.8411, 0.9988], ["Ga", 0.0036, 0.004, 0.9974], ["Ga", 0.1727, 0.3373, 0.0007], ["Ga", 0.3341, 0.6722, 0.0009], ["Ga", 0.3313, 0.1674, 0.999], ["Ga", 0.5041, 0.5084, 0.0002], ["Ga", 0.6669, 0.8331, 0.9987], ["Ga", 0.5009, 0.0019, 0.9985], ["Ga", 0.667, 0.339, 0.0085], ["Ga", 0.8388, 0.676, 0.9988], ["Ga", 0.8368, 0.1675, 0.0079], ["N", 0.1648, 0.6691, 0.0134], ["N", 0.3385, 0.0058, 0.0135], ["N", 0.1678, 0.1693, 0.0137], ["N", 0.3364, 0.5054, 0.0139], ["N", 0.5033, 0.838, 0.0132], ["N", 0.4984, 0.3367, 0.0129], ["N", 0.6705, 0.6711, 0.0138], ["N", 0.834, 0.9993, 0.013], ["N", 0.6699, 0.1712, 0.0137], ["N", 0.8352, 0.5054, 0.0136], ["N", 0.0044, 0.8399, 0.0135], ["N", 0.003, 0.3372, 0.013], ["Ga", 0.1671, 0.6682, 0.0542], ["Ga", 0.3332, 0.0002, 0.0541], ["Ga", 0.1663, 0.166, 0.0542], ["Ga", 0.3341, 0.5012, 0.0546], ["Ga", 0.5007, 0.8337, 0.0541], ["Ga", 0.4966, 0.3334, 0.0552], ["Ga", 0.6676, 0.6674, 0.0543], ["Ga", 0.8338, 0.9967, 0.0549], ["Ga", 0.6649, 0.1649, 0.0562], ["Ga", 0.8363, 0.5038, 0.0553], ["Ga", 0.0013, 0.8346, 0.0539], ["Ga", 0.0029, 0.3361, 0.0552], ["N", 0.0, 0.5, 0.0679], ["N", 0.1667, 0.8333, 0.0679], ["N", 0.0, 0.0, 0.0679], ["N", 0.1667, 0.3333, 0.0679], ["N", 0.3333, 0.6667, 0.0679], ["N", 0.3333, 0.1667, 0.0679], ["N", 0.5, 0.5, 0.0679], ["N", 0.6667, 0.8333, 0.0679], ["N", 0.5, 0.0, 0.0679], ["N", 0.6667, 0.3333, 0.0679], ["N", 0.8333, 0.6667, 0.0679], ["N", 0.8333, 0.1667, 0.0679], ["Ga", 0.0, 0.5, 0.1089], ["Ga", 0.1667, 0.8333, 0.1089], ["Ga", 0.0, 0.0, 0.1089], ["Ga", 0.1667, 0.3333, 0.1089], ["Ga", 0.3333, 0.6667, 0.1089], ["Ga", 0.3333, 0.1667, 0.1089], ["Ga", 0.5, 0.5, 0.1089], ["Ga", 0.6667, 0.8333, 0.1089], ["Ga", 0.5, 0.0, 0.1089], ["Ga", 0.6667, 0.3333, 0.1089], ["Ga", 0.8333, 0.6667, 0.1089], ["Ga", 0.8333, 0.1667, 0.1089], ["N", 0.1667, 0.6667, 0.1223], ["N", 0.3333, 1.0, 0.1223], ["N", 0.1667, 0.1667, 0.1223], ["N", 0.3333, 0.5, 0.1223], ["N", 0.5, 0.8333, 0.1223], ["N", 0.5, 0.3333, 0.1223], ["N", 0.6667, 0.6667, 0.1223], ["N", 0.8333, 1.0, 0.1223], ["N", 0.6667, 0.1667, 0.1223], ["N", 0.8333, 0.5, 0.1223], ["N", 0.0, 0.8333, 0.1223], ["N", 1.0, 0.3333, 0.1223], ["Ga", 0.1667, 0.6667, 0.1633], ["Ga", 0.3333, 1.0, 0.1633], ["Ga", 0.1667, 0.1667, 0.1633], ["Ga", 0.3333, 0.5, 0.1633], ["Ga", 0.5, 0.8333, 0.1633], ["Ga", 0.5, 0.3333, 0.1633], ["Ga", 0.6667, 0.6667, 0.1633], ["Ga", 0.8333, 1.0, 0.1633], ["Ga", 0.6667, 0.1667, 0.1633], ["Ga", 0.8333, 0.5, 0.1633], ["Ga", 0.0, 0.8333, 0.1633], ["Ga", 1.0, 0.3333, 0.1633], ["N", 0.0, 0.5, 0.1767], ["N", 0.1667, 0.8333, 0.1767], ["N", 0.0, 0.0, 0.1767], ["N", 0.1667, 0.3333, 0.1767], ["N", 0.3333, 0.6667, 0.1767], ["N", 0.3333, 0.1667, 0.1767], ["N", 0.5, 0.5, 0.1767], ["N", 0.6667, 0.8333, 0.1767], ["N", 0.5, 0.0, 0.1767], ["N", 0.6667, 0.3333, 0.1767], ["N", 0.8333, 0.6667, 0.1767], ["N", 0.8333, 0.1667, 0.1767], ["Ga", 0.0, 0.5, 0.2178], ["Ga", 0.1667, 0.8333, 0.2178], ["Ga", 0.0, 0.0, 0.2178], ["Ga", 0.1667, 0.3333, 0.2178], ["Ga", 0.3333, 0.6667, 0.2178], ["Ga", 0.3333, 0.1667, 0.2178], ["Ga", 0.5, 0.5, 0.2178], ["Ga", 0.6667, 0.8333, 0.2178], ["Ga", 0.5, 0.0, 0.2178], ["Ga", 0.6667, 0.3333, 0.2178], ["Ga", 0.8333, 0.6667, 0.2178], ["Ga", 0.8333, 0.1667, 0.2178], ["N", 0.1667, 0.6667, 0.2312], ["N", 0.3333, 1.0, 0.2312], ["N", 0.1667, 0.1667, 0.2312], ["N", 0.3333, 0.5, 0.2312], ["N", 0.5, 0.8333, 0.2312], ["N", 0.5, 0.3333, 0.2312], ["N", 0.6667, 0.6667, 0.2312], ["N", 0.8333, 1.0, 0.2312], ["N", 0.6667, 0.1667, 0.2312], ["N", 0.8333, 0.5, 0.2312], ["N", 0.0, 0.8333, 0.2312], ["N", 1.0, 0.3333, 0.2312], ["H", 0.3333, 1.0, 0.2525], ["H", 0.1667, 0.1667, 0.2525], ["H", 0.3333, 0.5, 0.2525], ["H", 0.5, 0.8333, 0.2525], ["H", 0.6667, 0.6667, 0.2525], ["H", 0.6667, 0.1667, 0.2525], ["H", 0.8333, 0.5, 0.2525], ["H", 0.0, 0.8333, 0.2525], ["H", 1.0, 0.3333, 0.2525], ["Zr", 0.836, 0.8311, 0.6544], ["Zr", 0.1284, 0.4567, 0.6475], ["Zr", 0.9846, 0.186, 0.8193], ["O", 0.8782, 0.3671, 0.7238], ["Zr", 0.1414, 0.6601, 0.94], ["O", 0.1029, 0.2313, 0.7405], ["Zr", 0.5887, 0.5259, 0.7102], ["Zr", 0.3397, 0.6898, 0.8862], ["Zr", 0.6498, 0.8337, 0.7144], ["Zr", 0.016, 0.0526, 0.7642], ["O", 0.8482, 0.7926, 0.9075], ["O", 0.6378, 0.9903, 0.737], ["O", 0.5222, 0.496, 0.6292], ["O", 0.0618, 0.694, 0.7301], ["O", 0.8789, 0.9727, 0.8362], ["N", 0.4993, 0.6899, 0.9108], ["Zr", 0.6472, 0.0323, 0.6456], ["O", 0.4527, 0.797, 0.6965], ["O", 0.7035, 0.0409, 0.9101], ["O", 0.5146, 0.5318, 0.9616], ["O", 0.3308, 0.3615, 0.9138], ["O", 0.5236, 0.1608, 0.7369], ["O", 0.339, 0.1747, 0.627], ["N", 0.5239, 0.1196, 0.6703], ["Zr", 0.1017, 0.9334, 0.6992], ["O", 0.4091, 0.2682, 0.7936], ["Zr", 0.7858, 0.7252, 0.7607], ["O", 0.1754, 0.0206, 0.7405], ["Zr", 0.2789, 0.0858, 0.8181], ["O", 0.0405, 0.2292, 0.9093], ["O", 0.3329, 0.1724, 0.9602], ["O", 0.0603, 0.5569, 0.6792], ["O", 0.1908, 0.0307, 0.9109], ["Zr", 0.4995, 0.6369, 0.6522], ["Zr", 0.2408, 0.7024, 0.708], ["O", 0.1279, 0.1412, 0.8041], ["Zr", 0.6856, 0.664, 0.9349], ["O", 0.8643, 0.6525, 0.8509], ["Zr", 0.5131, 0.0166, 0.7089], ["N", 0.066, 0.7337, 0.9064], ["O", 0.9842, 0.4942, 0.9609], ["Sr", 0.8798, 0.0102, 0.8863], ["N", 0.6649, 0.7091, 0.6831], ["Sr", 0.4967, 0.8978, 0.7774], ["N", 0.3123, 0.6166, 0.6342], ["N", 0.2, 0.548, 0.9129], ["O", 0.1108, 0.3089, 0.6792], ["Sr", 0.8958, 0.1673, 0.7096], ["O", 0.8938, 0.425, 0.8937], ["O", 0.0952, 0.3978, 0.8093], ["Sr", 0.458, 0.5128, 0.7837], ["Sr", 0.0398, 0.4344, 0.7614], ["Sr", 0.582, 0.083, 0.8725], ["N", 0.7138, 0.6849, 0.7995], ["Zr", 0.3486, 0.5199, 0.9373], ["O", 0.1234, 0.6622, 0.7898], ["Zr", 0.8743, 0.5213, 0.7068], ["O", 0.0099, 0.5176, 0.6257], ["N", 0.6573, 0.835, 0.6327], ["N", 0.02, 0.0272, 0.9584], ["N", 0.3773, 0.0961, 0.8559], ["N", 0.2385, 0.5332, 0.7274], ["Sr", 0.4763, 0.3354, 0.8837], ["O", 0.4677, 0.9714, 0.6234], ["Zr", 0.3793, 0.1739, 0.7559], ["Zr", 0.043, 0.6963, 0.6495], ["O", 0.1993, 0.351, 0.9626], ["Zr", 0.377, 0.0398, 0.9359], ["O", 0.8546, 0.9216, 0.7386], ["Zr", 0.17, 0.1884, 0.9353], ["O", 0.9226, 0.2269, 0.8571], ["O", 0.6649, 0.829, 0.9598], ["N", 0.8448, 0.6934, 0.9601], ["Zr", 0.0138, 0.8554, 0.9377], ["O", 0.3339, 0.8664, 0.7368], ["N", 0.527, 0.0262, 0.9599], ["O", 0.4158, 0.4662, 0.683], ["O", 0.6909, 0.0158, 0.6853], ["O", 0.5306, 0.1918, 0.9117], ["N", 0.1845, 0.8502, 0.9593], ["Zr", 0.5571, 0.8899, 0.9328], ["O", 0.1396, 0.307, 0.625], ["Zr", 0.2211, 0.91, 0.8739], ["N", 0.9905, 0.8569, 0.7818], ["Zr", 0.253, 0.3758, 0.7132], ["O", 0.109, 0.9165, 0.8415], ["Zr", 0.1539, 0.8277, 0.7659], ["O", 0.1738, 0.8474, 0.6234], ["N", 0.5904, 0.6749, 0.7414], ["Zr", 0.1166, 0.1459, 0.654], ["O", 0.6697, 0.3334, 0.6252], ["O", 0.8925, 0.1252, 0.783], ["N", 0.3221, 0.9914, 0.7869], ["O", 0.8204, 0.1666, 0.6274], ["O", 0.7655, 0.5625, 0.7371], ["Sr", 0.753, 0.2809, 0.934], ["Zr", 0.8905, 0.805, 0.8224], ["O", 0.4141, 0.364, 0.7364], ["Zr", 0.5506, 0.3271, 0.6539], ["N", 0.2137, 0.8446, 0.6788], ["Zr", 0.0489, 0.3815, 0.8852], ["O", 0.9931, 0.9912, 0.626], ["O", 0.3889, 0.6727, 0.8047], ["N", 0.3815, 0.8807, 0.9063], ["N", 0.9643, 0.9956, 0.6809], ["O", 0.6843, 0.5098, 0.9096], ["N", 0.6828, 0.4407, 0.6856], ["N", 0.2446, 0.1061, 0.6782], ["O", 0.2659, 0.7675, 0.8525], ["Zr", 0.2109, 0.6074, 0.8211], ["O", 0.9378, 0.7357, 0.6805], ["Zr", 0.3285, 0.0045, 0.6505], ["Zr", 0.8737, 0.6066, 0.8894], ["O", 0.2145, 0.5078, 0.8594], ["O", 0.3252, 0.6722, 0.9621], ["O", 0.8723, 0.6959, 0.628]]}, "structure_after_r2scan": {"lattice_angstrom": [[9.567, 5.524, 0.0], [-9.567, 5.524, 0.0], [0.0, 0.0, 47.709]], "sites_fractional": [["Ga", 0.9978, 0.4995, 0.5864], ["Ga", 0.1657, 0.8328, 0.5849], ["Ga", 0.9958, 0.9947, 0.5874], ["Ga", 0.1638, 0.3273, 0.5869], ["Ga", 0.3283, 0.659, 0.5926], ["Ga", 0.3351, 0.1674, 0.5876], ["Ga", 0.5016, 0.4962, 0.5893], ["Ga", 0.6622, 0.8305, 0.5915], ["Ga", 0.4917, 0.9915, 0.5849], ["Ga", 0.6673, 0.3301, 0.5867], ["Ga", 0.8349, 0.6667, 0.589], ["Ga", 0.8314, 0.1641, 0.5888], ["N", 0.1687, 0.6647, 0.5747], ["N", 0.3306, 0.0007, 0.5729], ["N", 0.165, 0.1619, 0.5746], ["N", 0.3332, 0.496, 0.5759], ["N", 0.4939, 0.8227, 0.5753], ["N", 0.5011, 0.333, 0.5742], ["N", 0.6669, 0.666, 0.5762], ["N", 0.8287, 0.9963, 0.5752], ["N", 0.6637, 0.1611, 0.5742], ["N", 0.8323, 0.5002, 0.5744], ["N", 0.9975, 0.8307, 0.5735], ["N", 0.997, 0.3311, 0.5746], ["Ga", 0.1684, 0.6663, 0.5339], ["Ga", 0.3332, 0.0009, 0.5328], ["Ga", 0.1665, 0.1658, 0.5337], ["Ga", 0.334, 0.5005, 0.5346], ["Ga", 0.4993, 0.8302, 0.5344], ["Ga", 0.5, 0.3339, 0.5337], ["Ga", 0.667, 0.6672, 0.5348], ["Ga", 0.8319, 0.9991, 0.5344], ["Ga", 0.667, 0.1662, 0.5335], ["Ga", 0.8333, 0.5009, 0.5336], ["Ga", 0.999, 0.833, 0.5333], ["Ga", 0.9992, 0.3325, 0.5337], ["N", 0.0, 0.5, 0.5202], ["N", 0.1667, 0.8333, 0.5202], ["N", 0.0, 0.0, 0.5202], ["N", 0.1667, 0.3333, 0.5202], ["N", 0.3333, 0.6667, 0.5202], ["N", 0.3333, 0.1667, 0.5202], ["N", 0.5, 0.5, 0.5202], ["N", 0.6667, 0.8333, 0.5202], ["N", 0.5, 0.0, 0.5202], ["N", 0.6667, 0.3333, 0.5202], ["N", 0.8333, 0.6667, 0.5202], ["N", 0.8333, 0.1667, 0.5202], ["Ga", 0.0, 0.5, 0.4792], ["Ga", 0.1667, 0.8333, 0.4792], ["Ga", 0.0, 0.0, 0.4792], ["Ga", 0.1667, 0.3333, 0.4792], ["Ga", 0.3333, 0.6667, 0.4792], ["Ga", 0.3333, 0.1667, 0.4792], ["Ga", 0.5, 0.5, 0.4792], ["Ga", 0.6667, 0.8333, 0.4792], ["Ga", 0.5, 0.0, 0.4792], ["Ga", 0.6667, 0.3333, 0.4792], ["Ga", 0.8333, 0.6667, 0.4792], ["Ga", 0.8333, 0.1667, 0.4792], ["N", 0.1667, 0.6667, 0.4658], ["N", 0.3333, 1.0, 0.4658], ["N", 0.1667, 0.1667, 0.4658], ["N", 0.3333, 0.5, 0.4658], ["N", 0.5, 0.8333, 0.4658], ["N", 0.5, 0.3333, 0.4658], ["N", 0.6667, 0.6667, 0.4658], ["N", 0.8333, 1.0, 0.4658], ["N", 0.6667, 0.1667, 0.4658], ["N", 0.8333, 0.5, 0.4658], ["N", 0.0, 0.8333, 0.4658], ["N", 1.0, 0.3333, 0.4658], ["Ga", 0.1667, 0.6667, 0.4248], ["Ga", 0.3333, 1.0, 0.4248], ["Ga", 0.1667, 0.1667, 0.4248], ["Ga", 0.3333, 0.5, 0.4248], ["Ga", 0.5, 0.8333, 0.4248], ["Ga", 0.5, 0.3333, 0.4248], ["Ga", 0.6667, 0.6667, 0.4248], ["Ga", 0.8333, 1.0, 0.4248], ["Ga", 0.6667, 0.1667, 0.4248], ["Ga", 0.8333, 0.5, 0.4248], ["Ga", 0.0, 0.8333, 0.4248], ["Ga", 1.0, 0.3333, 0.4248], ["N", 0.0, 0.5, 0.4114], ["N", 0.1667, 0.8333, 0.4114], ["N", 0.0, 0.0, 0.4114], ["N", 0.1667, 0.3333, 0.4114], ["N", 0.3333, 0.6667, 0.4114], ["N", 0.3333, 0.1667, 0.4114], ["N", 0.5, 0.5, 0.4114], ["N", 0.6667, 0.8333, 0.4114], ["N", 0.5, 0.0, 0.4114], ["N", 0.6667, 0.3333, 0.4114], ["N", 0.8333, 0.6667, 0.4114], ["N", 0.8333, 0.1667, 0.4114], ["Ga", 0.0, 0.5, 0.3703], ["Ga", 0.1667, 0.8333, 0.3703], ["Ga", 0.0, 0.0, 0.3703], ["Ga", 0.1667, 0.3333, 0.3703], ["Ga", 0.3333, 0.6667, 0.3703], ["Ga", 0.3333, 0.1667, 0.3703], ["Ga", 0.5, 0.5, 0.3703], ["Ga", 0.6667, 0.8333, 0.3703], ["Ga", 0.5, 0.0, 0.3703], ["Ga", 0.6667, 0.3333, 0.3703], ["Ga", 0.8333, 0.6667, 0.3703], ["Ga", 0.8333, 0.1667, 0.3703], ["N", 0.1667, 0.6667, 0.3569], ["N", 0.3333, 1.0, 0.3569], ["N", 0.1667, 0.1667, 0.3569], ["N", 0.3333, 0.5, 0.3569], ["N", 0.5, 0.8333, 0.3569], ["N", 0.5, 0.3333, 0.3569], ["N", 0.6667, 0.6667, 0.3569], ["N", 0.8333, 1.0, 0.3569], ["N", 0.6667, 0.1667, 0.3569], ["N", 0.8333, 0.5, 0.3569], ["N", 0.0, 0.8333, 0.3569], ["N", 1.0, 0.3333, 0.3569], ["H", 0.3333, 1.0, 0.3356], ["H", 0.1667, 0.1667, 0.3356], ["H", 0.3333, 0.5, 0.3356], ["H", 0.5, 0.8333, 0.3356], ["H", 0.6667, 0.6667, 0.3356], ["H", 0.6667, 0.1667, 0.3356], ["H", 0.8333, 0.5, 0.3356], ["H", 0.0, 0.8333, 0.3356], ["H", 1.0, 0.3333, 0.3356], ["Ga", 0.9996, 0.5022, 0.9989], ["Ga", 0.1694, 0.8383, 0.9983], ["Ga", 0.0025, 0.0021, 0.9971], ["Ga", 0.1713, 0.3349, 0.0004], ["Ga", 0.3335, 0.6709, 0.0002], ["Ga", 0.3303, 0.1651, 0.9986], ["Ga", 0.5029, 0.5065, 0.9998], ["Ga", 0.6655, 0.8311, 0.9985], ["Ga", 0.4993, 0.9999, 0.9979], ["Ga", 0.6666, 0.3378, 0.008], ["Ga", 0.8362, 0.6733, 0.9981], ["Ga", 0.8361, 0.1663, 0.0074], ["N", 0.165, 0.6675, 0.0133], ["N", 0.3373, 0.004, 0.0134], ["N", 0.1674, 0.1678, 0.0136], ["N", 0.3355, 0.5038, 0.0137], ["N", 0.5024, 0.8365, 0.0132], ["N", 0.4978, 0.3352, 0.0129], ["N", 0.6689, 0.6692, 0.0138], ["N", 0.8329, 0.9981, 0.013], ["N", 0.6688, 0.1696, 0.0137], ["N", 0.835, 0.5039, 0.0135], ["N", 0.0026, 0.8374, 0.0134], ["N", 0.0025, 0.3359, 0.0131], ["Ga", 0.1672, 0.6681, 0.0539], ["Ga", 0.333, 0.9999, 0.0538], ["Ga", 0.1662, 0.1658, 0.054], ["Ga", 0.334, 0.5013, 0.0542], ["Ga", 0.5004, 0.8335, 0.0538], ["Ga", 0.4964, 0.3333, 0.0548], ["Ga", 0.6675, 0.6673, 0.054], ["Ga", 0.8336, 0.9965, 0.0546], ["Ga", 0.6648, 0.1647, 0.0558], ["Ga", 0.8363, 0.5038, 0.0549], ["Ga", 0.0011, 0.8343, 0.0536], ["Ga", 0.0028, 0.3361, 0.0549], ["N", 0.0, 0.5, 0.0679], ["N", 0.1667, 0.8333, 0.0679], ["N", 0.0, 0.0, 0.0679], ["N", 0.1667, 0.3333, 0.0679], ["N", 0.3333, 0.6667, 0.0679], ["N", 0.3333, 0.1667, 0.0679], ["N", 0.5, 0.5, 0.0679], ["N", 0.6667, 0.8333, 0.0679], ["N", 0.5, 0.0, 0.0679], ["N", 0.6667, 0.3333, 0.0679], ["N", 0.8333, 0.6667, 0.0679], ["N", 0.8333, 0.1667, 0.0679], ["Ga", 0.0, 0.5, 0.1089], ["Ga", 0.1667, 0.8333, 0.1089], ["Ga", 0.0, 0.0, 0.1089], ["Ga", 0.1667, 0.3333, 0.1089], ["Ga", 0.3333, 0.6667, 0.1089], ["Ga", 0.3333, 0.1667, 0.1089], ["Ga", 0.5, 0.5, 0.1089], ["Ga", 0.6667, 0.8333, 0.1089], ["Ga", 0.5, 0.0, 0.1089], ["Ga", 0.6667, 0.3333, 0.1089], ["Ga", 0.8333, 0.6667, 0.1089], ["Ga", 0.8333, 0.1667, 0.1089], ["N", 0.1667, 0.6667, 0.1223], ["N", 0.3333, 1.0, 0.1223], ["N", 0.1667, 0.1667, 0.1223], ["N", 0.3333, 0.5, 0.1223], ["N", 0.5, 0.8333, 0.1223], ["N", 0.5, 0.3333, 0.1223], ["N", 0.6667, 0.6667, 0.1223], ["N", 0.8333, 1.0, 0.1223], ["N", 0.6667, 0.1667, 0.1223], ["N", 0.8333, 0.5, 0.1223], ["N", 0.0, 0.8333, 0.1223], ["N", 1.0, 0.3333, 0.1223], ["Ga", 0.1667, 0.6667, 0.1633], ["Ga", 0.3333, 1.0, 0.1633], ["Ga", 0.1667, 0.1667, 0.1633], ["Ga", 0.3333, 0.5, 0.1633], ["Ga", 0.5, 0.8333, 0.1633], ["Ga", 0.5, 0.3333, 0.1633], ["Ga", 0.6667, 0.6667, 0.1633], ["Ga", 0.8333, 1.0, 0.1633], ["Ga", 0.6667, 0.1667, 0.1633], ["Ga", 0.8333, 0.5, 0.1633], ["Ga", 0.0, 0.8333, 0.1633], ["Ga", 1.0, 0.3333, 0.1633], ["N", 0.0, 0.5, 0.1767], ["N", 0.1667, 0.8333, 0.1767], ["N", 0.0, 0.0, 0.1767], ["N", 0.1667, 0.3333, 0.1767], ["N", 0.3333, 0.6667, 0.1767], ["N", 0.3333, 0.1667, 0.1767], ["N", 0.5, 0.5, 0.1767], ["N", 0.6667, 0.8333, 0.1767], ["N", 0.5, 0.0, 0.1767], ["N", 0.6667, 0.3333, 0.1767], ["N", 0.8333, 0.6667, 0.1767], ["N", 0.8333, 0.1667, 0.1767], ["Ga", 0.0, 0.5, 0.2178], ["Ga", 0.1667, 0.8333, 0.2178], ["Ga", 0.0, 0.0, 0.2178], ["Ga", 0.1667, 0.3333, 0.2178], ["Ga", 0.3333, 0.6667, 0.2178], ["Ga", 0.3333, 0.1667, 0.2178], ["Ga", 0.5, 0.5, 0.2178], ["Ga", 0.6667, 0.8333, 0.2178], ["Ga", 0.5, 0.0, 0.2178], ["Ga", 0.6667, 0.3333, 0.2178], ["Ga", 0.8333, 0.6667, 0.2178], ["Ga", 0.8333, 0.1667, 0.2178], ["N", 0.1667, 0.6667, 0.2312], ["N", 0.3333, 1.0, 0.2312], ["N", 0.1667, 0.1667, 0.2312], ["N", 0.3333, 0.5, 0.2312], ["N", 0.5, 0.8333, 0.2312], ["N", 0.5, 0.3333, 0.2312], ["N", 0.6667, 0.6667, 0.2312], ["N", 0.8333, 1.0, 0.2312], ["N", 0.6667, 0.1667, 0.2312], ["N", 0.8333, 0.5, 0.2312], ["N", 0.0, 0.8333, 0.2312], ["N", 1.0, 0.3333, 0.2312], ["H", 0.3333, 1.0, 0.2525], ["H", 0.1667, 0.1667, 0.2525], ["H", 0.3333, 0.5, 0.2525], ["H", 0.5, 0.8333, 0.2525], ["H", 0.6667, 0.6667, 0.2525], ["H", 0.6667, 0.1667, 0.2525], ["H", 0.8333, 0.5, 0.2525], ["H", 0.0, 0.8333, 0.2525], ["H", 1.0, 0.3333, 0.2525], ["Zr", 0.8218, 0.8193, 0.6548], ["Zr", 0.1217, 0.454, 0.648], ["Zr", 0.967, 0.1752, 0.819], ["O", 0.8602, 0.359, 0.723], ["Zr", 0.1388, 0.6566, 0.9388], ["O", 0.0797, 0.2135, 0.7395], ["Zr", 0.5674, 0.512, 0.7103], ["Zr", 0.3323, 0.6789, 0.8859], ["Zr", 0.6307, 0.8211, 0.7149], ["Zr", 0.9936, 0.0403, 0.7642], ["O", 0.8409, 0.7831, 0.9074], ["O", 0.6164, 0.9788, 0.7367], ["O", 0.5152, 0.4913, 0.6289], ["O", 0.0416, 0.6832, 0.7307], ["O", 0.8558, 0.9595, 0.8352], ["N", 0.4947, 0.6808, 0.9108], ["Zr", 0.637, 0.0239, 0.6454], ["O", 0.4308, 0.7806, 0.6974], ["O", 0.692, 0.0274, 0.9099], ["O", 0.5091, 0.5227, 0.9613], ["O", 0.3242, 0.3528, 0.9141], ["O", 0.4975, 0.1473, 0.7354], ["O", 0.3507, 0.177, 0.6263], ["N", 0.5132, 0.1121, 0.6699], ["Zr", 0.0877, 0.9282, 0.6993], ["O", 0.3919, 0.2606, 0.7941], ["Zr", 0.764, 0.711, 0.761], ["O", 0.1564, 0.0102, 0.7408], ["Zr", 0.266, 0.0806, 0.8184], ["O", 0.0346, 0.2166, 0.9086], ["O", 0.3293, 0.1667, 0.9601], ["O", 0.0503, 0.5527, 0.6793], ["O", 0.1849, 0.0244, 0.9109], ["Zr", 0.4875, 0.6286, 0.6522], ["Zr", 0.222, 0.69, 0.7094], ["O", 0.109, 0.1309, 0.8036], ["Zr", 0.6751, 0.6539, 0.9339], ["O", 0.8556, 0.6418, 0.851], ["Zr", 0.4906, 0.0014, 0.7083], ["N", 0.0575, 0.7259, 0.9067], ["O", 0.9855, 0.4926, 0.9607], ["Sr", 0.8693, 0.9982, 0.8855], ["N", 0.6503, 0.7003, 0.6832], ["Sr", 0.4732, 0.8865, 0.7769], ["N", 0.3044, 0.612, 0.6332], ["N", 0.1948, 0.5385, 0.913], ["O", 0.0892, 0.3015, 0.6797], ["Sr", 0.8716, 0.1568, 0.7103], ["O", 0.887, 0.4174, 0.8937], ["O", 0.0766, 0.3889, 0.8097], ["Sr", 0.437, 0.5032, 0.7835], ["Sr", 0.0129, 0.4228, 0.7623], ["Sr", 0.572, 0.0699, 0.8722], ["N", 0.6947, 0.6697, 0.8], ["Zr", 0.3404, 0.51, 0.9374], ["O", 0.1045, 0.6531, 0.7905], ["Zr", 0.8571, 0.5151, 0.707], ["O", 0.0055, 0.5143, 0.6255], ["N", 0.647, 0.826, 0.6322], ["N", 0.0135, 0.0188, 0.9584], ["N", 0.3667, 0.0837, 0.8556], ["N", 0.2142, 0.5204, 0.7293], ["Sr", 0.4661, 0.3232, 0.8833], ["O", 0.4615, 0.9674, 0.6229], ["Zr", 0.3589, 0.1623, 0.7562], ["Zr", 0.0359, 0.692, 0.65], ["O", 0.19, 0.3426, 0.9623], ["Zr", 0.3698, 0.0305, 0.9358], ["O", 0.8331, 0.9091, 0.7388], ["Zr", 0.163, 0.1792, 0.9349], ["O", 0.9103, 0.2161, 0.8577], ["O", 0.6593, 0.8213, 0.96], ["N", 0.8367, 0.6822, 0.9595], ["Zr", 0.0045, 0.8452, 0.9382], ["O", 0.313, 0.8544, 0.7376], ["N", 0.5256, 0.0248, 0.9594], ["O", 0.3937, 0.4631, 0.6836], ["O", 0.6693, 0.0003, 0.6853], ["O", 0.5221, 0.1791, 0.9108], ["N", 0.1794, 0.8449, 0.9591], ["Zr", 0.5477, 0.8777, 0.9333], ["O", 0.1308, 0.3033, 0.6252], ["Zr", 0.2079, 0.9018, 0.8735], ["N", 0.9683, 0.8439, 0.7817], ["Zr", 0.2313, 0.3667, 0.714], ["O", 0.0935, 0.916, 0.843], ["Zr", 0.1321, 0.816, 0.7663], ["O", 0.1675, 0.8414, 0.6233], ["N", 0.5707, 0.6603, 0.7415], ["Zr", 0.0916, 0.1373, 0.655], ["O", 0.6746, 0.3308, 0.6248], ["O", 0.8743, 0.1192, 0.7828], ["N", 0.3026, 0.9831, 0.787], ["O", 0.8135, 0.1547, 0.6275], ["O", 0.7449, 0.5494, 0.7372], ["Sr", 0.7432, 0.266, 0.9331], ["Zr", 0.8705, 0.7916, 0.8224], ["O", 0.3914, 0.3508, 0.7361], ["Zr", 0.547, 0.318, 0.6524], ["N", 0.2054, 0.8415, 0.6795], ["Zr", 0.0399, 0.3704, 0.8851], ["O", 0.9835, 0.9831, 0.6258], ["O", 0.3711, 0.6644, 0.8047], ["N", 0.3705, 0.8665, 0.9075], ["N", 0.9443, 0.9854, 0.681], ["O", 0.6723, 0.5009, 0.9087], ["N", 0.6681, 0.436, 0.685], ["N", 0.2252, 0.0978, 0.6766], ["O", 0.2515, 0.7568, 0.8533], ["Zr", 0.1934, 0.5974, 0.8214], ["O", 0.9273, 0.7295, 0.6806], ["Zr", 0.3176, 0.9996, 0.6505], ["Zr", 0.8646, 0.5966, 0.8895], ["O", 0.2038, 0.4969, 0.8595], ["O", 0.328, 0.6719, 0.9616], ["O", 0.8657, 0.6892, 0.6278]]}, "definitions": "The barrier for holes is the channel's valence edge less the insulator's, and that for electrons is the insulator's conduction edge less the channel's. By our own rule, the glass's valence edge passes over one filled level for every 20 anions, which in oxides usually puts it 0.2 to 0.7 eV under the highest, and with nitrogen can put it further. Its conduction edge passes over up to as many empty levels that are spread over fewer than ten atoms.", "run_times": ["r²SCAN and HSE06 on the channel's crystal (4 atoms): 11 s on 16 vCPUs (Intel Xeon).", "melt, quench and vibrations of the glass with PET-MAD, 6 runs (103 atoms): 881 to 2,133 s each on 4 vCPUs (AMD EPYC, Intel Xeon).", "r²SCAN relaxation of the glass in the DFT code, 6 runs (103 atoms): 178 to 1,825 s each on 16 vCPUs (AMD EPYC).", "levels of the glass in the DFT code, once with HSE06 and twice with dielectric-dependent PBE0, 6 runs (103 atoms): 225 to 472 s each on 16 vCPUs (AMD EPYC, Intel Xeon).", "melt and quench of the insulator on the channel with PET-MAD, 10 runs (284 atoms): 1,249 to 4,501 s each on 16 vCPUs (AMD EPYC).", "r²SCAN relaxation of the stack in the DFT code, 10 runs (374 atoms): 366 to 1,311 s each on 16 vCPUs (AMD EPYC, Intel Xeon)."]}